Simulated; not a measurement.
{"formula": "BiAlGeO5", "space_group": "C2/c", "property": "electric field gradients and quadrupole couplings", "method": {"name": "r²SCAN", "program": "dft", "known_error": "In our tests on 74 crystals, 83 quadrupole couplings of various elements lay typically 10% from the measured ones, and within 25% four times in five, though small ones can be far off."}, "notes": ["The gradients are for atoms at rest. Vzz is the tensor's principal value of largest size. A coupling is the size of eQVzz/h, for the isotope's tabulated quadrupole moment Q (Stone, IAEA, INDC(NDS)-0833, 2021, and for Bi arXiv:2503.19488). A site's number counts its element's sites in the structure's order. The gradients are calculated with harder PAW data than usual, which can change the gradients at elements other than Bi by about a tenth.", "Spin–orbit coupling is left out, which can move the gradients at and beside Bi. In our tests it moved some heavy elements' by next to nothing, and Bi's in Bi₂Se₃ by over half.", "The remaining notes are on the crystal's structure and ground state.", "With spin–orbit coupling a gap in r²SCAN is usually too narrow, so it needn't be nearer the real one than the gap without."], "caution": "Some of these results are doubtful; see the notes after them.", "values": {"sites": {"Bi": {"Vzz_1e21_V_per_m2": -61.4, "asymmetry": 0.47, "Vzz_axis": "along b (towards a neighbouring O)", "isotope": "209Bi", "quadrupole_coupling_size_MHz": 627, "highest_NQR_line_MHz": 103}, "Al": {"Vzz_1e21_V_per_m2": -3.67, "asymmetry": 0.37, "isotope": "27Al", "quadrupole_coupling_size_MHz": 13.0, "highest_NQR_line_MHz": 3.81}, "Ge": {"Vzz_1e21_V_per_m2": -4.92, "asymmetry": 0.94, "isotope": "73Ge", "quadrupole_coupling_size_MHz": 23.3, "highest_NQR_line_MHz": 3.59}, "O1": {"Vzz_1e21_V_per_m2": -6.62, "asymmetry": 0.49, "isotope": "17O", "quadrupole_coupling_size_MHz": 4.1, "highest_NQR_line_MHz": 1.18}, "O2": {"Vzz_1e21_V_per_m2": 6.3, "asymmetry": 0.23, "isotope": "17O", "quadrupole_coupling_size_MHz": 3.9, "highest_NQR_line_MHz": 1.16}, "O3": {"Vzz_1e21_V_per_m2": 9.31, "asymmetry": 0.06, "isotope": "17O", "quadrupole_coupling_size_MHz": 5.76, "highest_NQR_line_MHz": 1.73}}}, "structure": {"cell": {"a": 6.626, "b": 8.868, "c": 6.948, "beta": 112.59}, "sites": [["Bi", "4e", 0, 0.3092, 0.25], ["Al", "4a", 0, 0, 0], ["Ge", "4e", 0, 0.6778, 0.25], ["O", "4e", 0, 0.0676, 0.25], ["O", "8f", 0.1051, 0.205, 0.6029], ["O", "8f", 0.2002, 0.4322, 0.9319]], "relaxed_in": "r²SCAN", "starting_structure": "a calculated one from the Alexandria database"}, "ground_state": {"method": "r²SCAN", "program": "dft", "energy_above_hull_meV_per_atom": 38, "magnetic_order": "none"}, "notes_on_the_results": {"notes": ["By Löwdin's projections, Bi's p orbital along the axis of Vzz holds 0.57 electrons, and the two across it 0.46 each on average. These counts move charge from anions to cations, so they compare only between sites with like neighbours, and to about 0.03 electron. In our tests an imbalance of under 0.2 electron followed the gradient poorly.", "Where the asymmetry is near 1, Vzz's sign and axis say little.", "The remaining notes are on the crystal's structure and ground state.", "Another structure of this formula, one built by analogy with a form of YAlGeO₅, in space group Pbam, lies 25 meV per atom below the crystal.", "Without spin–orbit coupling, a wide gap in r²SCAN of an oxide of Bi is typically within about 10% of the measured edge of absorption."]}, "run_times": {"this_property": ["r²SCAN single point with electric field gradients (16 atoms, 245 k-points, 800 eV cutoff): 16 s on 16 vCPUs (AMD EPYC).", "r²SCAN single point (16 atoms, 245 k-points): 8 s on 16 vCPUs (AMD EPYC).", "Together these used 6.4 vCPU-minutes."]}}